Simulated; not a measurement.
{"formula": "Rb2Si3B2O10", "space_group": "Fdd2", "property": "band gap", "method": {"name": "HSE06, without phonons or spin–orbit coupling, but for the values that name the coupling", "program": "dft"}, "values": {"band_gap_eV": 7.31, "gap_type": "direct", "valence_top_at": "Γ", "conduction_bottom_at": "Γ", "least_direct_gap_eV": 7.31, "band_gap_with_spin_orbit_eV": 7.31}, "structure": {"cell": {"a": 16.408, "b": 17.732, "c": 6.085}, "sites": [["Rb", "16b", 0.0447, 0.196, 0], ["Si", "8a", 0, 0, 0.8996], ["Si", "16b", 0.0475, 0.086, 0.491], ["B", "16b", 0.0953, 0.4571, 0.7623], ["O", "16b", 0.0482, 0.417, 0.9297], ["O", "16b", 0.0571, 0.0531, 0.743], ["O", "16b", 0.0579, 0.4468, 0.5443], ["O", "16b", 0.0721, 0.1746, 0.4993], ["O", "16b", 0.104, 0.038, 0.322]], "relaxed_in": "r²SCAN", "starting_structure": "a guess, made by putting other elements into another crystal's structure, and relaxing or resizing it with learned potentials"}, "ground_state": {"method": "r²SCAN", "program": "dft", "energy_above_hull_meV_per_atom": 0, "band_gap_eV": 6.22, "magnetic_order": "none"}, "notes_on_the_results": {"notes": ["Spin–orbit coupling doesn't change the gap in r²SCAN on this structure, and so is taken not to change HSE06's."], "on_the_method": {"known_error": "In our tests on 19 crystals other than halides to which it gave over 6 eV, HSE06 missed the measured gap, mostly an edge of absorption, by 0.65 eV on average, and was usually too narrow."}}, "run_times": {"this_property": ["HSE06 single point with band energies (34 atoms, 3×3×3 k-mesh, bands at 5 k-points): 71 s on 16 vCPUs (Intel Xeon).", "r²SCAN+SOC single point with band energies (34 atoms, 24 k-points, with a search for the band edges over many further k-points): 2.5 min on 16 vCPUs (Intel Xeon).", "Together these used 59 vCPU-minutes.", "Of these, the runs added for a study of the band edges with spin–orbit coupling (methods run: r²SCAN+SOC) used 40 vCPU-minutes.", "A calculation may also rest on runs that weren't added for it."]}}